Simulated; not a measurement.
{"formula": "Cu3VTe3S", "space_group": "R3m", "property": "point defect", "of": {"defect": "Mo on V's site"}, "method": {"name": "r²SCAN supercell at one k-point, searched from several starting structures in PBEsol, corrected for its size, and set against HSE06's band edges", "program": "VASP 6.6.1, with our DFT code for the band edges and the permittivity, and pydefect 0.10.1 for the correction"}, "notes": ["Charges from +1 to −1 were calculated, in a supercell of 48 atoms whose images lie 9.9 Å apart. There, at one mean-value k-point, away from Γ, VASP relaxed eleven defect structures with PBEsol, and then, with r²SCAN, the best at each charge that the defect held. A relaxation stops, often at its first step in the second functional, once it is predicted to gain under 4 meV more in the first or 8 meV in the second, and that gain is counted. One that runs out of steps may have up to 50 meV left. The size correction (after Kumagai and Oba) uses a static permittivity of 9.6 to 10.3 by axis.", "Only the nearest neighbours are listed, so longer bonds may be left out.", "The remaining notes are on the crystal's structure and ground state.", "r²SCAN puts Cu's and Ag's filled d levels too high, so such a compound's gap is typically 0.6 to 1.1 eV too narrow, and can close."], "caution": "Some of these results are doubtful; see the notes after them.", "values": {"host_band_gap_eV": 1.05, "stable_charges": [1, 0], "further_charges_may_be_stable": true, "transition_levels": [{"charges": "+1/0", "above_valence_band_eV": 0.56, "below_conduction_band_eV": 0.49}], "formation_energy_with_fermi_level_at_valence_band_top_eV": {"+1": 0.18, "0": 0.74}, "formation_energy_with_fermi_level_in_mid_gap_eV": 0.71, "growth_for_these_energies": {"favours_the_defect": "most", "chemical_potentials_from_elements_at_0_K_eV": {"Mo": -1.0, "V": -1.76}, "in_equilibrium_with": ["solid Cu₃VTe₄ from the Materials Project", "solid Cu₃VTeS₃ from our own calculations", "solid CuTe from our own calculations", "solid Cu₇Te₄ from OQMD", "solid MoS₂ from the Materials Project"]}, "unpaired_electrons": {"+1": 0, "0": 1}, "capture_of_a_carrier": {"charge_before": 0, "captures": "hole", "zero_phonon_line_eV": 0.56, "relaxation_energy_eV": 0.04, "mean_phonon_energy_meV": null, "huang_rhys_factor": null, "classical_barrier_to_nonradiative_capture_eV": null, "emission_peak_if_radiative_eV": 0.52, "emission_width_at_300_K_eV": 0.11}}, "structure": {"cell": {"a": 8.055, "c": 10.308}, "sites": [["Cu", "9b", 0.1599, 0.8401, 0], ["V", "3a", 0, 0, 0.1677], ["Te", "9b", 0.1727, 0.8273, 0.2496], ["S", "3a", 0, 0, 0.9538]], "relaxed_in": "r²SCAN", "starting_structure": "a calculated one, made by putting other elements into a structure from the Materials Project or the Crystallography Open Database and relaxing it with the learned potential PET-OMat"}, "ground_state": {"method": "r²SCAN", "program": "our DFT code", "energy_above_hull_meV_per_atom": 3, "magnetic_order": "none"}, "notes_on_the_results": {"notes": ["Aligned by the mean electrostatic potential, HSE06's valence-band top lies 0.32 eV below r²SCAN's, and its conduction-band bottom 0.13 eV above r²SCAN's, whose gap is 0.60 eV with the supercell's settings. These values leave out spin–orbit coupling, which narrows the ground state's gap by 0.04 eV. Unless it is said below, a deep level stays put while those edges move, so its depth changes by that edge's shift.", "At a charge of +1, it has 1 S at 2.26 Å and 3 Te at 2.59 Å, where V had 1 S at 2.20 Å and 3 Te at 2.55 Å. At a charge of 0, with one unpaired electron and 43% of the atoms' spin on one Mo, it has 1 S at 2.28 Å and 3 Te at 2.62 Å, where V had 1 S at 2.20 Å and 3 Te at 2.55 Å.", "These energies put the crystal 3 meV per atom above its competing phases of other formulas, which is within the functional's error, so it is taken as level with them, which narrows the chemical potentials' range or fixes them.", "At a charge of 0 the defect can capture a hole from the valence-band top, which frees 0.56 eV. The atoms then move, by 1.1 amu^½ Å in mass-weighted distance, and give 0.04 eV to phonons, so the emission peaks at 0.52 eV. They relax too little within the cell for the phonons' energy to be told from noise, but by a classical estimate the band is 0.11 eV wide at half its height at 300 K. As it came, that energy is 27 meV, for a Huang–Rhys factor of 1.6, which is only for information. The two states' parabolas cross 1.6 eV up, which is the classical barrier to capture without light. Any error in HSE06's gap passes into these energies. This isn't the light of a transition within Mo's own d or f shells, which wasn't calculated. With so little relaxation the barrier can't be told from noise either. In our tests in GaN, this method's emission peaks were 0.15 to 0.9 eV too low.", "Where Mo has a partly filled d or f shell, its levels are less sure, since r²SCAN misplaces such a shell. At a charge of −1 the extra electrons spread widely from each of the search's usual starting structures that settled in PBEsol, whose conduction band lies too low. So four distorted starting structures were relaxed again at a k-point where that band lies 0.11 eV higher. None gave a settled structure with those electrons localised in the gap. A DX centre isn't ruled out.", "These further numbers aren't settled. A state at a charge of −1 isn't counted, since a carrier is too loosely held for this method to be trusted on its energy. If it is counted, then by r²SCAN's own states, at +1, 0 and −1, (0/−1) lies 0.05 eV below the conduction-band bottom. A carrier in a wide orbital is counted from its band edge there, and moves with it from r²SCAN to HSE06. The energy of so spread an electron depends on the cell. At its one k-point, the perfect crystal's lowest empty level lies 0.06 eV above the conduction-band bottom."], "on_the_method": {"known_error": "Twenty donors' levels were 0.15 eV from measured ones on average, but the seven deeper than 0.1 eV were 0.4 off and the worst 1.4; formation energies were 0.5 eV off for Schottky and Frenkel pairs, nearly all in halides, and a like calculation of neutral oxygen vacancies was 0.8 eV off."}}, "run_times": {"this_property": ["Our DFT code, HSE06 single point with band energies (8 atoms, 108 k-points, bands at 5 k-points): 1.9 min on 16 vCPUs (Intel Xeon).", "Our DFT code, HSE06 single point (8 atoms, 108 k-points): 52 s on 16 vCPUs (Intel Xeon).", "Our DFT code, r²SCAN single point with band energies (8 atoms, 108 k-points, bands at 4 k-points): 13 s on 4 vCPUs (Intel Xeon).", "Our DFT code, r²SCAN DFPT Γ-point phonons, permittivity and Born charges with their ground state (8 atoms, 112 k-points, 250-point k-mesh for the density and further k-points of its own for the field's response): 66 s on 16 vCPUs (AMD EPYC).", "pydefect, finite-size charge corrections, 17 runs: 2 to 4 s each on 4 vCPUs, summing to 51 s.", "Its runs, timed or not, include those on the perfect crystal, and any on an element, but not those behind its hull of competing phases."]}}